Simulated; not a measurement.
{"material": "Fd-3m NdMg₂(100) on Pm-3m TiIr₃(100)", "family": "joints between two conductors", "design": {"substrate": "TiIr3", "film": "NdMg2", "fit": 1}, "method": "One abrupt interface between two stoichiometric slabs in vacuum, at 0 K, with the film strained to the substrate. Indices are on the axes of each space group's standard setting. Each crystal was relaxed beforehand in r²SCAN+rVV10 in VASP. The learned potential PET-MAD ranked its faces and endings, and with D3 chose the arrangement, and but for magnetic metals and some other magnets set the film's thinning and inner displacements and each slab's far face, which DFT holds as they are. r²SCAN+rVV10 in our DFT code (PAW, 480 eV, dipole correction) relaxed up to 6 Å on each side of the interface, and the same atoms of each slab alone, for up to three pairs of endings. The values are those of the pair with the highest work of separation less the cost of its two cuts, which is the potential's less what the bare slabs gain in DFT.", "check_against_measurements": {"summary": "The works were compared with published values for 30 pairs. The 6 pairs of solid elements, whose values rest on estimated surface energies, were 0.27 J/m² off (root mean square), but the 24 of a metal on a carbide, nitride or boride, mostly measured as liquid drops and then raised by 28% (the median by which the solid metals' calculated surface energies exceed their liquids' measured surface tensions), were 1.3 J/m² too high on average, and their differences hardly beat predicting none (1.15 against 1.26 J/m²). The work functions of 41 faces, nearly all of elements, were 0.31 eV off, and 0.11 eV too low on average. Works between other compounds, and the distance, are unchecked. About a fifth of the library was added after this comparison: most of its magnets, ordered alloys and semimetals, every crystal of over 24 atoms, and those with Pr, Nd or a noble gas.", "properties": {"work of separation": {"bar": "missed, with an error in a change of 1.18 J/m², against a bar of 0.45 and 1.44 for predicting no change", "least_change_taken_as_resolved": "1.45 J/m²"}, "contact potential": {"bar": "missed, with an error in a change of 0.41 eV, against a bar of 0.30 and 0.82 for predicting no change", "least_change_taken_as_resolved": "0.45 eV"}}}, "warnings": ["The 4f electrons of Nd are held in the core, as for a trivalent atom, by pslibrary's PAW files with an added f projector that was set by agreement with VASP.", "Nothing tests how far the two crystals would react in time, or whether this interface could be grown. Other faces, endings or oxygen contents can give very different values."], "substrate": {"formula": "TiIr3", "space_group": "Pm-3m", "lattice_lengths_A": [3.841, 3.841, 3.841], "face": "(100)", "cells_in_the_ending": 1, "outer_planes_before_relaxing": "Ir₂, TiIr at 1.9 Å", "on_the_relaxed_bare_face": "each element's outermost atom lies at a depth of 0.0 Å for Ir and 1.8 Å for Ti", "bare_work_function_eV": 5.15}, "film": {"formula": "NdMg2", "space_group": "Fd-3m", "lattice_lengths_A": [8.653, 8.653, 8.653], "face": "(100)", "cells_in_the_ending": 1, "outer_planes_before_relaxing": "Nd, Mg₂ at 1.1 Å, Nd at 2.2 Å", "on_the_relaxed_bare_face": "each element's outermost atom lies at a depth of 0.0 Å for Nd and 0.7 Å for Mg", "note": "The lattice lengths are the unstrained crystal's, and the bare levels the strained film's.", "bare_work_function_eV": 3.13}, "fit": "2 cells of NdMg₂(100) on 5 of TiIr₃(100), with [010] along [012], in 73.8 Å² and 96 atoms; the film is strained by −0.8% and −0.8% in the plane and +0.6% along its normal", "values": {"work_of_separation_J_per_m2": 3.95, "shortest_distance_across_A": 2.63, "contact_potential_eV": -2.02}, "standard_errors": {"work_of_separation_J_per_m2": 0.03, "contact_potential_eV": 0.07, "shortest_distance_across_A": 0.04}, "definitions": {"work_of_separation_J_per_m2": "The energy to part the interface into two relaxed slabs, with the film still strained.", "shortest_distance_across_A": "The shortest distance between an atom of the substrate and one of the film.", "contact_potential_eV": "The film's work function less the substrate's, on the bare faces that join.", "standard_errors": "Rough allowances for tied endings, a field in a slab, charge in r²SCAN's bands or a semimetal's gap on the k-mesh. They aren't statistical, and leave out the method's own error."}, "search": ["the learned potential PET-MAD, with D3's dispersion, relaxed 48 placings of 6 pairs of endings, and has a work of separation of 3.98 J/m² for this one", "TiIr₃ ends, before relaxing and in one cell of its face, in Ir₂, TiIr at 1.9 Å", "NdMg₂ ends, before relaxing and in one cell of its face, in Nd, Mg₂ at 1.1 Å, Nd at 2.2 Å", "the potential has no spin, and was given La in place of Nd"], "other_endings": ["in the same DFT with NdMg₂ ending in Mg, Nd at 1.1 Å, Mg₂ at 2.2 Å (the cut goes through a plane of Mg₂, and leaves it partly filled, with Mg), which ranks 0.09 J/m² behind: contact potential −1.87 eV and work of separation 4.01 J/m², with a bare work function of 3.28 eV for NdMg₂ and Mg–Ir nearest across (its joined cell's furthest atom, of Mg, moved 2.91 Å; less sure, for a rearranged joined cell and a slab that may have changed form)", "in the same DFT with NdMg₂ ending in Mg₂, Nd at 1.1 Å, Mg₂ at 2.2 Å, which ranks 0.36 J/m² behind: contact potential −1.58 eV and work of separation 3.67 J/m², with a bare work function of 3.57 eV for NdMg₂ and Mg–Ir nearest across (its joined cell's furthest atom, of Nd, moved 0.59 Å)", "another pair of endings ties with the first, in this ranking or in the potential's alone, so its values could have come first"], "bonding": "shortest distance across 2.63 Å (Nd–Ir, the film's atom first); contacts within 1.17 times their covalent radii and 0.7 Å of both atoms' shortest: Nd–Ir 16.3 per nm² at 2.63–3.31 Å, Mg–Ir 16.3 per nm² at 2.66–2.91 Å", "structure": {"cell_A": [[3.841, 7.682, 0.0], [-7.682, 3.841, 0.0], [0.0, 0.0, 35.84]], "symbols": "Ti Ir Ir Ir Ti Ir Ir Ir Ti Ir Ir Ir Ti Ir Ir Ir Ti Ir Ir Ir Ti Ir Ir Ir Ti Ir Ir Ir Ti Ir Ir Ir Ti Ir Ir Ir Ti Ir Ir Ir Ti Ir Ir Ir Ti Ir Ir Ir Ti Ir Ir Ir Ti Ir Ir Ir Ti Ir Ir Ir Mg Mg Nd Mg Mg Nd Mg Mg Nd Mg Mg Nd Mg Mg Nd Mg Mg Nd Mg Mg Nd Mg Mg Nd Mg Mg Nd Mg Mg Nd Mg Mg Nd Mg Mg Nd", "substrate_atoms": 60, "positions_from_the_learned_potential_A": [[-3.84, 3.84, 6.66], [-1.92, 5.76, 6.56], [-3.84, 5.76, 8.45], [-1.92, 3.84, 8.45], [-3.84, 3.84, 10.44], [-1.92, 5.76, 10.38], [-3.85, 5.76, 12.32], [-1.92, 3.84, 12.3], [-3.83, 3.83, 14.23], [-1.89, 5.77, 14.22], [-3.76, 5.78, 16.05], [-1.93, 3.86, 16.14], [-3.84, 7.68, 6.66], [-1.92, 9.6, 6.56], [-3.84, 9.6, 8.45], [-1.92, 7.68, 8.45], [-3.84, 7.68, 10.44], [-1.92, 9.6, 10.38], [-3.84, 9.6, 12.3], [-1.92, 7.68, 12.3], [-3.86, 7.71, 14.23], [-1.92, 9.57, 14.25], [-3.86, 9.64, 16.13], [-1.98, 7.67, 16.19], [-7.68, 3.84, 6.66], [-5.76, 5.76, 6.56], [0.0, 1.92, 8.45], [-5.76, 3.84, 8.45], [3.84, 7.68, 10.44], [-5.76, 5.76, 10.38], [0.0, 1.92, 12.31], [-5.76, 3.84, 12.31], [-7.67, 3.85, 14.2], [-5.77, 5.75, 14.29], [-0.03, 1.93, 16.19], [-5.81, 3.78, 16.1], [0.0, 3.84, 6.66], [1.92, 5.76, 6.56], [0.0, 5.76, 8.45], [-5.76, 7.68, 8.45], [-0.0, 3.84, 10.44], [1.92, 5.76, 10.38], [0.0, 5.76, 12.3], [-5.76, 7.68, 12.31], [-0.01, 3.82, 14.23], [1.93, 5.76, 14.24], [-0.01, 5.67, 16.08], [1.92, 3.86, 16.12], [0.0, 7.68, 6.66], [-1.92, 1.92, 6.56], [0.0, 9.6, 8.45], [1.92, 7.68, 8.45], [-0.0, 7.68, 10.44], [-1.92, 1.92, 10.38], [-0.0, 9.6, 12.31], [1.92, 7.68, 12.31], [-0.03, 7.69, 14.3], [-1.93, 1.94, 14.25], [-3.84, 1.96, 16.14], [1.99, 7.69, 16.05], [0.02, 8.61, 29.28], [0.97, 5.74, 29.28], [-2.38, 6.22, 28.26], [-2.85, 2.86, 27.19], [-1.92, 9.57, 27.18], [0.49, 7.18, 26.19], [-1.9, 4.78, 25.0], [-2.86, 7.65, 25.01], [1.46, 4.3, 23.9], [-0.94, 6.7, 22.81], [1.94, 7.66, 22.8], [-3.35, 9.12, 21.64], [-0.01, 8.72, 20.83], [0.98, 5.7, 20.72], [-2.33, 6.12, 19.08], [-2.83, 2.89, 18.44], [-1.97, 9.62, 18.19], [0.28, 7.4, 18.05], [-5.74, 6.69, 29.28], [-4.79, 3.82, 29.28], [-0.46, 0.45, 28.26], [-4.77, 8.62, 27.19], [0.0, 3.81, 27.18], [-5.27, 5.26, 26.19], [-3.82, 10.54, 25.0], [-0.94, 1.89, 25.01], [-4.3, 2.38, 23.9], [-6.7, 4.78, 22.81], [-3.82, 5.74, 22.8], [-1.41, 3.34, 21.65], [-5.78, 6.81, 20.82], [-4.78, 3.75, 20.75], [-0.39, 0.4, 18.74], [-4.78, 8.66, 18.41], [-0.02, 3.86, 18.14], [-5.27, 5.45, 18.1]], "relaxed_positions_A": [[-3.84, 3.84, 6.66], [-1.92, 5.76, 6.56], [-3.84, 5.76, 8.45], [-1.92, 3.84, 8.45], [-3.84, 3.84, 10.44], [-1.92, 5.76, 10.38], [-3.85, 5.76, 12.31], [-1.92, 3.84, 12.3], [-3.83, 3.83, 14.21], [-1.9, 5.76, 14.22], [-3.72, 5.77, 16.12], [-1.91, 3.83, 16.1], [-3.84, 7.68, 6.66], [-1.92, 9.6, 6.56], [-3.84, 9.6, 8.45], [-1.92, 7.68, 8.45], [-3.84, 7.68, 10.44], [-1.92, 9.6, 10.38], [-3.84, 9.59, 12.3], [-1.92, 7.68, 12.31], [-3.84, 7.69, 14.21], [-1.92, 9.57, 14.26], [-3.86, 9.63, 16.13], [-1.97, 7.68, 16.18], [-7.68, 3.84, 6.66], [-5.76, 5.76, 6.56], [0.0, 1.92, 8.45], [-5.76, 3.84, 8.45], [3.84, 7.68, 10.44], [-5.76, 5.76, 10.38], [0.01, 1.92, 12.31], [-5.76, 3.84, 12.31], [-7.66, 3.85, 14.19], [-5.75, 5.75, 14.31], [-0.03, 1.95, 16.15], [-5.81, 3.79, 16.11], [0.0, 3.84, 6.66], [1.92, 5.76, 6.56], [0.0, 5.76, 8.45], [-5.76, 7.68, 8.45], [-0.0, 3.84, 10.44], [1.92, 5.76, 10.38], [0.0, 5.76, 12.3], [-5.75, 7.68, 12.31], [0.01, 3.83, 14.16], [1.93, 5.76, 14.24], [-0.01, 5.68, 16.05], [1.92, 3.86, 16.11], [0.0, 7.68, 6.66], [-1.92, 1.92, 6.56], [0.0, 9.6, 8.45], [1.92, 7.68, 8.45], [-0.0, 7.68, 10.44], [-1.92, 1.92, 10.38], [-0.0, 9.6, 12.31], [1.92, 7.68, 12.31], [-0.03, 7.68, 14.26], [-1.92, 1.93, 14.26], [-3.84, 1.94, 16.11], [1.99, 7.68, 16.07], [-0.08, 8.66, 29.34], [0.88, 5.78, 29.34], [-2.48, 6.26, 28.32], [-2.94, 2.91, 27.25], [-2.01, 9.62, 27.24], [0.4, 7.22, 26.25], [-2.0, 4.82, 25.06], [-2.95, 7.7, 25.07], [1.37, 4.35, 23.96], [-1.03, 6.74, 22.87], [1.85, 7.7, 22.86], [-3.43, 9.17, 21.65], [-0.11, 8.78, 20.88], [0.89, 5.76, 20.76], [-2.44, 6.24, 19.12], [-2.97, 3.01, 18.42], [-2.03, 9.67, 18.19], [0.19, 7.48, 18.09], [-5.84, 6.74, 29.34], [-4.88, 3.86, 29.34], [-0.56, 0.5, 28.32], [-4.86, 8.67, 27.25], [-0.09, 3.86, 27.24], [-5.36, 5.3, 26.25], [-3.92, 10.59, 25.06], [-1.03, 1.94, 25.07], [-4.39, 2.42, 23.96], [-6.79, 4.82, 22.87], [-3.91, 5.78, 22.86], [-1.5, 3.37, 21.7], [-5.85, 6.87, 20.88], [-4.85, 3.82, 20.79], [-0.48, 0.4, 18.69], [-4.88, 8.74, 18.42], [-0.09, 3.92, 18.12], [-5.4, 5.54, 18.14]], "largest_force_eV_per_A": 0.065}, "run_times": ["structure search with the learned potential PET-MAD and D3 (96 atoms): 208 s on 16 vCPUs (AMD EPYC).", "r²SCAN+rVV10 relaxation of a slab in our DFT code, 7 runs (36 to 96 atoms): 24 to 480 s each on 16 vCPUs (AMD EPYC, Intel Xeon).", "r²SCAN+rVV10 single point of a slab in our DFT code, 7 runs (36 to 96 atoms): 39 to 216 s each on 16 vCPUs (AMD EPYC, Intel Xeon)."]}